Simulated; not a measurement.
{"molecule": "Fe(chd)(CO)3", "what": "How tricarbonyl(1,3-cyclohexadiene)iron ionises, takes up an electron and breaks into ions, in the gas", "formula": "C9H8FeO3", "ligands": {"chd": "1,3-cyclohexadiene", "CO": "carbonyl"}, "about": "Each species is calculated as one molecule in vacuum, in its lowest form found. Molecules are chosen to fill series, and some have never been made.", "series": ["The ions of Fe(CO)3L (L neutral), in the gas", "The ions of Fe(chd)(CO)ₙ, in the gas", "Ions by the loss of L from Fe(CO)3L (L neutral), in the gas", "Ions by the loss of chd from Fe(chd)(CO)ₙ, in the gas", "Ions by the loss of CO from Fe(CO)3L (L neutral), in the gas"], "method": {"program": "PySCF 2.15.1, with density fitting. Our own code converges most of its orbitals, by direct minimisation, moves the atoms, and does some of its sums in a faster order.", "structures": "Relaxed in ωB97X-D3(BJ) and def2-TZVP (def2-SVP on C and H past 12 atoms), with core potentials beyond Kr, and with diffuse s and p functions for an anion. Differences of its forces gave the harmonic vibrations. Hirshfeld's charges and spins rest on spherical, spin-restricted Hartree–Fock atoms in their ground configurations, with fractional fillings.", "search": "A neutral's shapes, conformers and spins were searched with the learned potential OrbMol-v2, and then with DFT. Each ion was relaxed in its likely spins, first in def2-SVP, from the neutral's structure, from forms that the potential proposed and, with up to 8 atoms, from stretched and bent ones. It's the lowest form that any start reached, even if its bonds changed. Other isomers weren't searched for, and may lie lower.", "energies": "Differences of single points on those structures, with all electrons and scalar relativity (X2C), in x2c-TZVPPall with diffuse s, p and d functions (on H, x2c-TZVPall with a diffuse s). Each electronic state is the lowest found in ωB97X-D3(BJ), and the other methods start from it. Open shells are unrestricted, and so is a singlet where that was found to lower it. The main method is ωB97M-V, whose VV10 term is added after convergence, and B2GP-PLYP is a double hybrid. Each species has the spin that is lowest in ωB97M-V, unless all three other functionals put another lower. PBE0, and r²SCAN more so, tend to spread a hole or an extra electron too widely, which makes such ions too stable. An anion counts only if it holds its electron, in ωB97M-V and at its own structure, since the energy of one that doesn't depends on the basis.", "shared_terms": "Every method's value includes the same spin–orbit shift, from two-component X2C with Boettger's screening, in a split-valence basis, with 30% exact and 70% non-collinear Slater exchange, whose spin part is scaled where a transition metal's spin would otherwise change. In tests that scaling itself lowered a state by up to 0.14 eV (2% of an ionisation energy), and which states had it isn't recorded. The shift can also miss much of a degenerate level's lowering, which matters most in small radicals of heavy metals. Adiabatic values and thresholds are for 0 K, with the same unscaled zero-point energies. Vertical ones have none. An affinity is positive where the anion lies below the neutral.", "neutrals_whose_search_was_refined_in_PBE0-D3(BJ)_in_dft": ["Fe(chd)(CO)3", "Fe(CO)3", "chd", "Fe(chd)(CO)2", "CO"]}, "checks_against_measurements": ["On 24 measured vertical ionisation energies of transition metals' compounds (d⁰ and d¹⁰ halides and oxides, metallocenes and two carbonyls), ωB97M-V is off by a mean of 0.22 eV (2.3%), which passes the limit of 5% that was set beforehand, as do its trends. It had no case like this one, so this counts as unchecked.", "On 23 measured adiabatic ionisation energies of transition metals' compounds (small oxides, carbonyls, Cp compounds and three monofluorides), ωB97M-V is off by a mean of 0.22 eV (2.9%), which passes the limit of 5% that was set beforehand, as do its trends. It had no case like this one, so this counts as unchecked.", "On 36 measured adiabatic electron affinities of transition metals' compounds (mostly oxides and carbonyls, with only two halides), ωB97M-V is off by a mean of 0.20 eV (9.8%), which passes the limit of 12% that was set beforehand, as do its trends. It had no case like this one, so this counts as unchecked.", "On 14 measured vertical detachment energies (two thirds of them of metal halides' closed-shell anions), ωB97M-V is off by a mean of 0.13 eV (2.7%), but that is too few to judge. It gave no value for 1 more. Its mean signed error is -2.0%, and its largest is 0.22 eV. Its differences between related molecules are 17% off, and 5 of the 5 that are clearly not zero have the right sign. The other methods' mean errors are PBE0-D3(BJ) 11.1% on 14, r²SCAN-D4 15.0% on 14, B2GP-PLYP-D3(BJ) 5.4% on 14, CCSD(T) 1.2% on 14.", "On 16 measured thresholds of dissociative ionisation (of halomethanes, three hydrides and three carbonyls), ωB97M-V is off by a mean of 0.25 eV (2.1%), which passes the limit of 3% that was set beforehand, as do its trends. It had no case like this one, so this counts as unchecked.", "Vertical affinities and the other thresholds have no check of their own."], "check_of_the_search": "120 of these molecules, of up to 25 atoms, were drawn at random and calculated again from other starts, with twice the search. Of 63 main-group ones, 59 kept their ionisation energies and adiabatic affinity within 0.05 eV (about 0.5% of an ionisation energy), and in 1 a value changed by over 0.2 eV or only one search found the ion. Of 57 with a transition metal, 54 kept their ionisation energies and adiabatic affinity within 0.05 eV (about 0.5% of an ionisation energy), and in none a value changed by over 0.2 eV or only one search found the ion.", "check_in_a_second_code": "Psi4 1.11 repeated ωB97M-V's single points for 56 small molecules drawn at random, from its own first guess and with no search for the electronic state. Of 99 adiabatic ionisation energies and affinities, 88 agree within 0.02 eV (about 0.2% of an ionisation energy, or 1% of an affinity), and 9 differ by over 0.1 eV. In 8 of those Psi4's total energies are the higher, as they would be if it stopped in a higher state. The median difference is 0.3 meV. ", "doubts": ["Some of these results are doubtful; see the notes after them."], "ionisation": {"vertical_ionisation_energy": {"eV": {"ωB97M-V": 7.81, "PBE0-D3(BJ)": 7.87, "r²SCAN-D4": 8.04, "B2GP-PLYP-D3(BJ)": 8.75}, "agreement": "They agree on its sign, and span 0.94 eV (12% of ωB97M-V's).", "of_which_eV": {"spin–orbit": 0.0}}, "adiabatic_ionisation_energy": {"eV": {"ωB97M-V": 7.08, "PBE0-D3(BJ)": 7.27, "r²SCAN-D4": 7.55, "B2GP-PLYP-D3(BJ)": 8.31}, "agreement": "They agree on its sign, and span 1.23 eV (17% of ωB97M-V's).", "of_which_eV": {"zero-point": -0.04, "spin–orbit": 0.0}}, "the_ion's_relaxation_from_the_neutral's_structure_in_ωB97M-V_eV": -0.7, "the_orbital_that_is_emptied_in_ωB97M-V": {"percent_on": {"Fe 3d": 54, "C 2p": 31, "O 2p": 7}, "rms_radius_Å": 1.6, "without_that_electron_it_is_a": "doublet"}}, "attachment": {"adiabatic_electron_affinity": {"the_ion_is": "rearranged", "eV": {"ωB97M-V": 0.62, "PBE0-D3(BJ)": 0.9, "r²SCAN-D4": 0.97, "B2GP-PLYP-D3(BJ)": -0.78}, "agreement": "They disagree on its sign, and span 1.75 eV (282% of ωB97M-V's).", "of_which_eV": {"zero-point": 0.13, "spin–orbit": 0.0}}, "anion's_vertical_detachment_energy": {"the_ion_is": "rearranged", "eV": {"ωB97M-V": 2.35, "PBE0-D3(BJ)": 2.55, "r²SCAN-D4": 2.65, "B2GP-PLYP-D3(BJ)": 1.61}, "agreement": "They agree on its sign, and span 1.04 eV (44% of ωB97M-V's).", "of_which_eV": {"spin–orbit": 0.0}}, "the_extra_electron's_orbital_in_the_relaxed_anion_in_ωB97M-V": {"percent_on": {"Fe 3d": 63, "C 2p": 15, "C 2s": 9, "O 2p": 6, "beyond the free atoms' filled and partly filled shells": 5}, "rms_radius_Å": 1.5, "without_that_electron_it_is_a": "singlet"}, "notes": ["At the neutral's structure, Fe(chd)(CO)3⁻ isn't bound in these calculations, so no vertical affinity is given.", "Fe(chd)(CO)3⁻ has 2 stretched or broken Fe–C bonds (2.93, 3.48 Å).", "A spectrum is unlikely to show the adiabatic value, since that form is so unlike the neutral, and a barrier may lie between them.", "In the search's def2-SVP, the lowest form with the neutral's bonds is a doublet 0.7 eV higher, which may not be a minimum."]}, "breaking": {"a_threshold_is": "The least energy that an electron has to bring, for two parts at rest in their lowest forms. An ion can appear later than that, since no barrier or rate of breaking is calculated, and attachment happens only at the molecule's resonances, which aren't calculated either. A negative threshold means that the step gives out energy. To break a bond into neutrals or an ion pair, an electron usually has to excite the molecule first, which can take several eV more than the energy given. Only the breaks that are listed were calculated, and another, such as one within a ligand or the loss of H2 or HX, may need less.", "breaks": [{"parts": [{"species": "Fe(CO)3", "name": "tricarbonyliron", "spins": {"Fe(CO)3": "triplet", "Fe(CO)3⁺": "quartet", "Fe(CO)3⁻": "doublet"}, "in_ωB97M-V_eV": {"adiabatic ionisation energy": 6.62, "adiabatic electron affinity": 1.36}}, {"species": "chd", "name": "1,3-cyclohexadiene", "spins": {"chd": "singlet", "chd⁺": "doublet"}, "in_ωB97M-V_eV": {"adiabatic ionisation energy": 7.93}, "notes": ["No form of chd⁻ was found that holds its electron and lies less than 1 eV above chd, in ωB97X-D3(BJ) and without zero-point energy."]}], "thresholds": [{"bond dissociation energy at 0 K": "Fe(chd)(CO)3 → Fe(CO)3 + chd", "eV": {"ωB97M-V": 2.35, "PBE0-D3(BJ)": 2.33, "r²SCAN-D4": 2.74, "B2GP-PLYP-D3(BJ)": 3.83}, "agreement": "They agree on its sign, and span 1.50 eV (64% of ωB97M-V's).", "of_which_eV": {"zero-point": -0.17, "spin–orbit": 0.0}}, {"dissociative ionisation": "e⁻ + Fe(chd)(CO)3 → Fe(CO)3⁺ + chd + 2 e⁻", "eV": {"ωB97M-V": 8.98, "PBE0-D3(BJ)": 9.38, "r²SCAN-D4": 10.58, "B2GP-PLYP-D3(BJ)": 11.14}, "agreement": "They agree on its sign, and span 2.16 eV (24% of ωB97M-V's).", "of_which_eV": {"zero-point": -0.2, "spin–orbit": 0.0}, "dissociation_energy_of_Fe(chd)(CO)3⁺_into_these_in_ωB97M-V_eV": 1.9}, {"dissociative ionisation": "e⁻ + Fe(chd)(CO)3 → Fe(CO)3 + chd⁺ + 2 e⁻", "eV": {"ωB97M-V": 10.28, "PBE0-D3(BJ)": 10.13, "r²SCAN-D4": 10.46, "B2GP-PLYP-D3(BJ)": 11.84}, "agreement": "They agree on its sign, and span 1.71 eV (17% of ωB97M-V's).", "of_which_eV": {"zero-point": -0.21, "spin–orbit": 0.0}, "dissociation_energy_of_Fe(chd)(CO)3⁺_into_these_in_ωB97M-V_eV": 3.2}, {"dissociative attachment": "e⁻ + Fe(chd)(CO)3 → Fe(CO)3⁻ + chd", "eV": {"ωB97M-V": 1.0, "PBE0-D3(BJ)": 0.75, "r²SCAN-D4": 0.83, "B2GP-PLYP-D3(BJ)": 2.35}, "agreement": "They agree on its sign, and span 1.60 eV (160% of ωB97M-V's).", "of_which_eV": {"zero-point": -0.18, "spin–orbit": 0.0}, "dissociation_energy_of_Fe(chd)(CO)3⁻_into_these_in_ωB97M-V_eV": 1.62}, {"ion pair": "e⁻ + Fe(chd)(CO)3 → Fe(CO)3⁻ + chd⁺ + e⁻", "eV": {"ωB97M-V": 8.93, "PBE0-D3(BJ)": 8.55, "r²SCAN-D4": 8.55, "B2GP-PLYP-D3(BJ)": 10.35}, "agreement": "They agree on its sign, and span 1.80 eV (20% of ωB97M-V's).", "of_which_eV": {"zero-point": -0.21, "spin–orbit": 0.0}}]}, {"parts": [{"species": "Fe(chd)(CO)2", "name": "dicarbonyl(1,3-cyclohexadiene)iron", "spins": {"Fe(chd)(CO)2": "singlet", "Fe(chd)(CO)2⁺": "doublet", "Fe(chd)(CO)2⁻": "doublet"}, "in_ωB97M-V_eV": {"adiabatic ionisation energy": 6.08, "adiabatic electron affinity": 1.52}}, {"species": "CO", "name": "carbon monoxide", "spins": {"CO": "singlet", "CO⁺": "doublet"}, "in_ωB97M-V_eV": {"adiabatic ionisation energy": 14.21}, "notes": ["No form of CO⁻ was found that holds its electron and lies less than 1 eV above CO, in ωB97X-D3(BJ) and without zero-point energy."]}], "thresholds": [{"bond dissociation energy at 0 K": "Fe(chd)(CO)3 → Fe(chd)(CO)2 + CO", "eV": {"ωB97M-V": 1.75, "PBE0-D3(BJ)": 2.03, "r²SCAN-D4": 2.22, "B2GP-PLYP-D3(BJ)": 2.68}, "agreement": "They agree on its sign, and span 0.93 eV (53% of ωB97M-V's).", "of_which_eV": {"zero-point": -0.13, "spin–orbit": 0.0}}, {"dissociative ionisation": "e⁻ + Fe(chd)(CO)3 → Fe(chd)(CO)2⁺ + CO + 2 e⁻", "eV": {"ωB97M-V": 7.83, "PBE0-D3(BJ)": 8.22, "r²SCAN-D4": 8.77, "B2GP-PLYP-D3(BJ)": 9.62}, "agreement": "They agree on its sign, and span 1.79 eV (23% of ωB97M-V's).", "of_which_eV": {"zero-point": -0.15, "spin–orbit": 0.0}, "dissociation_energy_of_Fe(chd)(CO)3⁺_into_these_in_ωB97M-V_eV": 0.75}, {"dissociative ionisation": "e⁻ + Fe(chd)(CO)3 → Fe(chd)(CO)2 + CO⁺ + 2 e⁻", "eV": {"ωB97M-V": 15.96, "PBE0-D3(BJ)": 16.01, "r²SCAN-D4": 16.05, "B2GP-PLYP-D3(BJ)": 16.71}, "agreement": "They agree on its sign, and span 0.75 eV (5% of ωB97M-V's).", "of_which_eV": {"zero-point": -0.12, "spin–orbit": 0.0}, "dissociation_energy_of_Fe(chd)(CO)3⁺_into_these_in_ωB97M-V_eV": 8.88}, {"dissociative attachment": "e⁻ + Fe(chd)(CO)3 → Fe(chd)(CO)2⁻ + CO", "eV": {"ωB97M-V": 0.23, "PBE0-D3(BJ)": 0.3, "r²SCAN-D4": 0.41, "B2GP-PLYP-D3(BJ)": 1.82}, "agreement": "They agree on its sign, and span 1.59 eV (691% of ωB97M-V's).", "of_which_eV": {"zero-point": -0.21, "spin–orbit": 0.0}, "dissociation_energy_of_Fe(chd)(CO)3⁻_into_these_in_ωB97M-V_eV": 0.85}, {"ion pair": "e⁻ + Fe(chd)(CO)3 → Fe(chd)(CO)2⁻ + CO⁺ + e⁻", "eV": {"ωB97M-V": 14.45, "PBE0-D3(BJ)": 14.27, "r²SCAN-D4": 14.24, "B2GP-PLYP-D3(BJ)": 15.84}, "agreement": "They agree on its sign, and span 1.60 eV (11% of ωB97M-V's).", "of_which_eV": {"zero-point": -0.21, "spin–orbit": 0.0}}]}], "notes": ["In ωB97M-V the lowest dissociative ionisation here is e⁻ + Fe(chd)(CO)3 → Fe(chd)(CO)2⁺ + CO + 2 e⁻, at 7.83 eV. It's the lowest in the other methods too.", "In ωB97M-V the lowest dissociative attachment here is e⁻ + Fe(chd)(CO)3 → Fe(chd)(CO)2⁻ + CO, at 0.23 eV. It's the lowest in the other methods too."]}, "structures": [{"species": "Fe(chd)(CO)3", "spin": "singlet", "in_ωB97X-D3(BJ)": {"parts": [{"part": "Fe", "count": 1, "Hirshfeld_charge_e": 0.0}, {"part": "chd", "count": 1, "distances_Å": {"Fe–C": [2.037, 2.037, 2.074, 2.074]}, "Hirshfeld_charge_e": 0.0}, {"part": "CO", "count": 1, "distances_Å": {"Fe–C": 1.776}, "Hirshfeld_charge_e": -0.01}, {"part": "CO", "count": 2, "distances_Å": {"Fe–C": 1.8}, "Hirshfeld_charge_e": 0.0}], "angles_degrees": {"C–Fe–C": [94, 101], "C–Fe–chd": [116, 121]}, "zero_point_energy_eV": 4.178, "atoms_Å": "Fe 0.000 0.000 0.000; C 1.164 2.287 1.497; C -0.301 2.682 1.242; C -0.870 1.881 0.080; C -0.092 1.706 -1.109; C 1.257 1.343 -0.875; C 1.602 1.216 0.509; H 1.832 3.162 1.405; H 1.295 1.909 2.522; H -0.388 3.760 1.019; H -0.915 2.504 2.139; H -1.952 1.979 -0.060; H -0.515 1.714 -2.117; H 1.923 1.057 -1.694; H 2.575 0.760 0.725; C -0.377 -0.322 1.705; O -0.605 -0.469 2.817; C 1.067 -1.398 -0.384; O 1.778 -2.263 -0.610; C -1.437 -0.722 -0.808; O -2.373 -1.143 -1.310"}}, {"species": "Fe(chd)(CO)3⁺", "spin": "doublet", "⟨S²⟩_in_ωB97M-V": 0.76, "spins_relaxed": ["doublet", "quartet"], "electronic_energies_of_other_low_spins_over_this_one_eV": {"quartet": {"ωB97M-V": 0.41, "PBE0-D3(BJ)": 0.54, "r²SCAN-D4": 1.19, "B2GP-PLYP-D3(BJ)": 1.25}}, "starts_relaxed": {"by the learned potential": 48, "by DFT": 5}, "in_ωB97X-D3(BJ)": {"parts": [{"part": "Fe", "count": 1, "Hirshfeld_charge_e": 0.09, "Hirshfeld_spin": 0.83}, {"part": "chd", "count": 1, "distances_Å": {"Fe–C": [2.059, 2.059, 2.236, 2.236]}, "Hirshfeld_charge_e": 0.5, "Hirshfeld_spin": 0.11}, {"part": "CO", "count": 2, "distances_Å": {"Fe–C": 1.87}, "Hirshfeld_charge_e": 0.15, "Hirshfeld_spin": 0.03}, {"part": "CO", "count": 1, "distances_Å": {"Fe–C": 1.879}, "Hirshfeld_charge_e": 0.12, "Hirshfeld_spin": 0.0}], "angles_degrees": {"C–Fe–C": [94, 97], "C–Fe–chd": [107, 127]}, "zero_point_energy_eV": 4.142, "atoms_Å": "Fe 0.000 0.000 0.000; C -1.419 1.892 -1.897; C -0.625 0.939 -2.814; C 0.585 0.344 -2.130; C 1.313 1.059 -1.180; C 0.569 1.952 -0.321; C -0.809 2.019 -0.519; H -1.440 2.911 -2.318; H -2.473 1.588 -1.816; H -0.243 1.478 -3.699; H -1.264 0.138 -3.213; H 1.090 -0.476 -2.651; H 2.366 0.841 -0.977; H 1.050 2.421 0.543; H -1.412 2.528 0.240; C -0.577 0.078 1.777; O -0.960 0.173 2.834; C 0.871 -1.651 0.115; O 1.402 -2.646 0.125; C -1.609 -0.730 -0.638; O -2.577 -1.194 -0.994"}}, {"species": "Fe(chd)(CO)3⁻", "spin": "doublet", "⟨S²⟩_in_ωB97M-V": 0.8, "starts_relaxed": {"by the learned potential": 24, "by DFT": 3}, "in_ωB97X-D3(BJ)": {"parts": [{"part": "Fe", "count": 1, "Hirshfeld_charge_e": -0.06, "Hirshfeld_spin": 0.99}, {"part": "chd", "count": 1, "distances_Å": {"Fe–C": [2.021, 2.038, 2.931, 3.475]}, "Hirshfeld_charge_e": -0.4, "Hirshfeld_spin": 0.0}, {"part": "CO", "count": 2, "distances_Å": {"Fe–C": 1.77}, "Hirshfeld_charge_e": -0.19, "Hirshfeld_spin": 0.01}, {"part": "CO", "count": 1, "distances_Å": {"Fe–C": 1.796}, "Hirshfeld_charge_e": -0.17, "Hirshfeld_spin": -0.01}], "angles_degrees": {"C–Fe–C": [99, 100, 108], "C–Fe–chd": [102, 117, 129]}, "zero_point_energy_eV": 4.052, "atoms_Å": "Fe 0.000 0.000 0.000; C 1.694 2.584 1.322; C 0.237 2.909 0.962; C -0.325 1.991 -0.116; C 0.558 1.570 -1.173; C 1.993 1.880 -1.040; C 2.540 2.370 0.089; H 2.117 3.387 1.953; H 1.714 1.663 1.936; H 0.196 3.957 0.598; H -0.387 2.865 1.871; H -1.358 2.232 -0.397; H 0.181 1.474 -2.197; H 2.640 1.676 -1.904; H 3.621 2.545 0.150; C -0.386 -0.244 1.710; O -0.671 -0.374 2.830; C 1.142 -1.274 -0.485; O 1.871 -2.118 -0.811; C -1.506 -0.652 -0.729; O -2.493 -1.024 -1.214"}}], "notes_on_the_results": {"doubts": ["ωB97M-V lies 0.40 eV outside the other functionals' range for e⁻ + Fe(chd)(CO)3 → Fe(CO)3⁺ + chd + 2 e⁻ (and over 0.3 eV for 1 more threshold), so the main value is unsure. In smaller compounds of transition metals where it did so, CCSD(T) usually lay towards the others.", "The double hybrid lies 1.43 eV outside the other functionals' range for e⁻ + Fe(chd)(CO)3 → Fe(CO)3⁻ + chd⁺ + e⁻ (and over 0.6 eV for the vertical ionisation energy, the anion's vertical detachment energy, the adiabatic ionisation energy, the adiabatic electron affinity and 7 more thresholds). Either side may be wrong, as where one determinant describes a species badly.", "In the reference determinant of B2GP-PLYP-D3(BJ), Fe(chd)(CO)3⁻ is a mixture of spins (⟨S²⟩ is 1.93, against 0.75 for a pure doublet), which makes B2GP-PLYP-D3(BJ) less sure.", "In the reference determinant of B2GP-PLYP-D3(BJ), Fe(CO)3 is a mixture of spins (⟨S²⟩ is 2.40, against 2.00 for a pure triplet), which makes B2GP-PLYP-D3(BJ) less sure.", "The methods disagree on the spin of Fe(CO)3⁻: the quartet is lower in B2GP-PLYP-D3(BJ), by up to 0.21 eV. The relaxed Fe(CO)3⁻ is taken as the doublet in every method.", "In the reference determinant of B2GP-PLYP-D3(BJ), Fe(CO)3⁻ is a mixture of spins (⟨S²⟩ is 1.69, against 0.75 for a pure doublet), which makes B2GP-PLYP-D3(BJ) less sure.", "The methods disagree on the spin of Fe(chd)(CO)2: the triplet is lower in PBE0-D3(BJ), by up to 0.07 eV. The relaxed Fe(chd)(CO)2 is taken as the singlet in every method.", "In the reference determinant of B2GP-PLYP-D3(BJ), Fe(chd)(CO)2⁻ is a mixture of spins (⟨S²⟩ is 1.79, against 0.75 for a pure doublet), which makes B2GP-PLYP-D3(BJ) less sure.", "In the reference determinant of B2GP-PLYP-D3(BJ), Fe(chd)(CO)3 at the anion's structure is a mixture of spins (⟨S²⟩ is 0.69, against 0.00 for a pure singlet), which makes B2GP-PLYP-D3(BJ) less sure."]}, "run_times": ["ωB97X-D3(BJ) relaxations of a neutral species, with its vibrations, and its single points in four functionals and with spin–orbit coupling, and its ions at that structure, its Hartree–Fock orbitals and its dipole in small fields, in PySCF, 2 runs (19 to 21 atoms): 1,639 to 1,701 s each on 16 vCPUs (AMD EPYC, Intel Xeon).", "search over the ions' shapes, conformers and spins, with the learned potential OrbMol-v2, 4 runs (7 to 21 atoms): 39 to 233 s each on 4 vCPUs (AMD EPYC).", "ωB97X-D3(BJ) relaxations of a cation, with its vibrations, and its single points in four functionals and with spin–orbit coupling, in PySCF, 2 runs (19 to 21 atoms): 2,000 to 2,221 s each on 16 vCPUs (AMD EPYC).", "ωB97X-D3(BJ) relaxations of an anion, with its vibrations, and its single points in four functionals and with spin–orbit coupling, in PySCF, 2 runs (19 to 21 atoms): 2,823 to 3,616 s each on 16 vCPUs (AMD EPYC).", "ωB97X-D3(BJ) relaxations of a neutral species, with its vibrations, and its single points in four functionals and with spin–orbit coupling, and its ions at that structure, its Hartree–Fock orbitals and its dipole in small fields, in PySCF (7 atoms): 1,096 s on 8 vCPUs (AMD EPYC).", "ωB97X-D3(BJ) relaxations of a cation, with its vibrations, and its single points in four functionals and with spin–orbit coupling, in PySCF (7 atoms): 1,305 s on 8 vCPUs (AMD EPYC).", "ωB97X-D3(BJ) relaxations of an anion, with its vibrations, and its single points in four functionals and with spin–orbit coupling, in PySCF (7 atoms): 3,032 s on 8 vCPUs (AMD EPYC).", "ωB97X-D3(BJ) relaxations of a neutral species, with its vibrations, and its single points in four functionals and with spin–orbit coupling, and its ions at that structure, its Hartree–Fock orbitals and its dipole in small fields, in PySCF, 2 runs (2 to 14 atoms): 21 to 356 s each on 4 vCPUs (AMD EPYC).", "ωB97X-D3(BJ) relaxations of a cation, with its vibrations, and its single points in four functionals and with spin–orbit coupling, in PySCF, 2 runs (2 to 14 atoms): 26 to 268 s each on 4 vCPUs (AMD EPYC).", "ωB97X-D3(BJ) relaxations of an anion, in PySCF, 2 runs (2 to 14 atoms): 14 to 157 s each on 4 vCPUs (AMD EPYC).", "a repeat of two charges' ωB97M-V single points, for the orbital between them, in PySCF (21 atoms): 377 s on 16 vCPUs (AMD EPYC)."]}